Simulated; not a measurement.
{"formula": "NaDySe2", "space_group": "R-3m", "property": "Seebeck coefficient against doping and temperature", "of": {"carriers": "holes"}, "method": {"name": "Boltzmann equation at a constant relaxation time, on r²SCAN's bands with spin–orbit coupling and without rVV10", "program": "VASP 6.6.1 and BoltzTraP2 26.3.1", "known_error": "In our only tests with gaps over 1 eV in r²SCAN, on three oxides and TiCoSb, whose gaps reach 2.2 eV, it fell short of all 14 measured coefficients, typically by a third."}, "notes": ["The bands are VASP's, with its own PAW files, since our DFT code can't give spin–orbit coupling with the PAW files that we made to hold 4f in the core. So their gap without the coupling can differ from the ground state's.", "BoltzTraP2 interpolated the bands from 224 k-points that symmetry leaves distinct, and misses further points near the edges by about 1 meV.", "Each mass is that of one parabolic band with as many holes and the same conductivity or Seebeck coefficient.", "The values without an axis are for grains of all orientations side by side.", "While one sign of carrier conducts, the coefficient depends on how the relaxation time changes with energy, and not on its length. The second set of values has scattering in proportion to the density of states, which in doped crystals missed measurements by more, nearly always falling short, and sometimes had the wrong sign.", "Doping only moves the Fermi level in the static crystal's bands, which is crude at 10²¹ per cm³. Phonon drag and polarons are left out, and whether the crystal can be so doped or so heated isn't calculated.", "The remaining notes are on the crystal's structure and ground state.", "Dy is calculated as trivalent, with its 4f electrons held in the core, so their moment and levels are left out. Its PAW file is pslibrary's, regenerated with an added f projector that was set by agreement with VASP.", "The gap in r²SCAN+rVV10 is usually too narrow, but the 4f levels that are left out, above all Pr's and Tb's, can really lie inside a wide gap, and make the real one narrower still."], "structure": {"cell": {"a": 4.103, "c": 20.584}, "sites": [["Na", "3a", 0, 0, 0], ["Dy", "3b", 0, 0, 0.5], ["Se", "6c", 0, 0, 0.2442]], "relaxed_in": "r²SCAN+rVV10", "starting_structure": "a calculated one from the Materials Project"}, "values": {"net_doping_per_cm3": [1e+18, 1e+19, 1e+20, 1e+21], "seebeck_coefficient_microvolt_per_K": {"300 K": [456, 266, 127, 45], "600 K": [596, 400, 223, 87], "900 K": [672, 474, 284, 124]}, "seebeck_coefficient_with_scattering_by_density_of_states_microvolt_per_K": {"300 K": [373, 183, 40, 24], "600 K": [490, 294, 122, 44], "900 K": [567, 370, 186, 63]}, "seebeck_coefficient_by_axis_microvolt_per_K": {"a": {"300 K": [451, 260, 119, 45], "600 K": [587, 392, 215, 87], "900 K": [666, 468, 279, 125]}, "c": {"300 K": [509, 321, 182, 47], "600 K": [652, 455, 265, 88], "900 K": [702, 504, 307, 119]}}, "conductivity_over_relaxation_time_1e18_per_ohm_m_s": {"300 K": [0.043, 0.41, 3.2, 23], "600 K": [0.031, 0.31, 2.8, 22], "900 K": [0.026, 0.26, 2.5, 21]}, "conductivity_over_relaxation_time_by_axis_1e18_per_ohm_m_s": {"a": {"300 K": [0.059, 0.56, 4.3, 27], "600 K": [0.041, 0.4, 3.6, 26], "900 K": [0.033, 0.33, 3.1, 25]}, "c": {"300 K": [0.011, 0.11, 1.2, 15], "600 K": [0.013, 0.13, 1.4, 14], "900 K": [0.013, 0.13, 1.3, 13]}}, "fermi_level_below_the_valence_band_top_eV": {"300 K": [-0.07, -0.01, 0.08, 0.26], "600 K": [-0.22, -0.1, 0.04, 0.25], "900 K": [-0.39, -0.21, -0.03, 0.22]}, "conductivity_mass_in_electron_masses": {"300 K": [0.66, 0.68, 0.87, 1.2], "600 K": [0.9, 0.91, 0.99, 1.3], "900 K": [1.1, 1.1, 1.1, 1.3]}, "seebeck_mass_in_electron_masses": {"300 K": [0.74, 0.77, 1.0, 1.5], "600 K": [1.1, 1.1, 1.3, 1.5], "900 K": [1.3, 1.3, 1.4, 1.6]}, "highest_power_factor_over_relaxation_time_1e10_W_per_m_K2_s": {"300 K": 6.8, "600 K": 19, "900 K": 33}, "doping_at_that_power_factor_per_cm3": {"300 K": 3e+20, "600 K": 5e+20, "900 K": 7e+20}, "seebeck_coefficient_at_that_power_factor_microvolt_per_K": {"300 K": 86, "600 K": 129, "900 K": 142}, "with_a_coefficient_of_at_least_100_microvolt_per_K": {"highest_power_factor_over_relaxation_time_1e10_W_per_m_K2_s": {"300 K": 6.5}, "doping_at_that_power_factor_per_cm3": {"300 K": 2e+20}, "seebeck_coefficient_at_that_power_factor_microvolt_per_K": {"300 K": 100}}, "gap_of_these_bands_eV": 2.06}, "ground_state": {"method": "r²SCAN+rVV10", "program": "our DFT code", "energy_above_hull_meV_per_atom": 0, "magnetic_order_without_4f_moments": "none"}, "notes_on_the_results": {"notes": ["The bands have a gap of 2.06 eV, against a gap of 2.22 eV without spin–orbit coupling. The 4f electrons of Dy are held in the core. That leaves out their moments, which would scatter the carriers, and their levels, which may lie in the gap and trap them.", "Within 0.3 eV of their top, the valence bands have maxima at Γ (one valley) and at Γ (one valley, 0.10 eV lower).", "The highest power factor is sought among the dopings of 10¹⁷ to 10²¹ per cm³ that give the coefficient the carriers' own sign, and leave the Fermi level within 0.5 eV of the gap. At 300 K its coefficient is under 100 μV/K in size, so the carriers' own conduction of heat would leave a poor thermoelectric."]}, "run_times": {"this_property": ["VASP, r²SCAN single point, 2 runs (4 atoms): 29 s (49 k-points, light settings) and 72 s (242 k-points) on 4 vCPUs.", "VASP, r²SCAN single point with band energies (4 atoms, 108 k-points, bands at 77 k-points): 90 s on 4 vCPUs (AMD EPYC).", "VASP, r²SCAN+SOC single point with band energies, 3 runs (4 atoms, 108 k-points): from 3.7 min (bands at 50 k-points) to 5.1 min (bands at 121 k-points) on 16 vCPUs, summing to 14 min.", "BoltzTraP2, band interpolation and Boltzmann transport (4 atoms, 4 bands, 224 irreducible k-points): 4 s on 4 vCPUs (Intel Xeon).", "BoltzTraP2, band interpolation and search for valleys (4 atoms, 4 bands, 224 irreducible k-points): 3 s on 4 vCPUs (Intel Xeon).", "Together these used 3.9 vCPU-hours."]}}